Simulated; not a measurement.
{"formula": "Eu2GeI6", "space_group": "P-31m", "property": "refractive index and optical absorption", "method": {"name": "r²SCAN+rVV10 by independent particles, moved to HSE06's gap, without excitons, local fields, phonons or spin–orbit coupling", "program": "dft", "known_error": "We have no test on magnets, and in our tests on 54 other crystals with direct gaps over 1.2 eV, it missed the refractive index measured below the gap by 3% on average."}, "notes": ["Spin–orbit coupling, which is left out, narrows the band gap by an estimated 0.26 eV, and may move the onsets by as much.", "The onsets share the error of HSE06's gap. In our tests on three rock-salt chalcogenides of divalent europium, HSE06's gap was 1 to 1.5 eV narrower than the measured one, and we have no test on its other compounds.", "The remaining notes are on the crystal's structure and ground state.", "r²SCAN can make the volume of a compound of divalent Eu 5% too small.", "r²SCAN puts europium's filled 4f states too high, so the real gap may be much wider than r²SCAN's.", "With spin–orbit coupling a gap in r²SCAN+rVV10 is usually too narrow, so it needn't be nearer the real one than the gap without.", "r²SCAN+rVV10 can choose the wrong magnetic order, or give one to a crystal that really has none."], "caution": "The crystal's structure or ground state is in some doubt; see the notes after the results.", "values": {"refractive_index_at_long_wavelengths": 2.07, "electronic_permittivity": 4.28, "refractive_index_at_589_nm": 2.15, "refractive_index_at_589_nm_by_polarisation": {"across c": 2.18, "along c": 2.09}, "birefringence_at_long_wavelengths": 0.064, "birefringence_at_589_nm": 0.088, "abbe_number": 16, "onset_of_direct_absorption_at_1_per_μm_eV": 3.1, "onset_above_band_gap_eV": 0.11, "onset_of_direct_absorption_at_10_per_μm_eV": 3.51, "direct_absorption_at_589_nm_per_μm": 0, "efficiency_of_an_ideal_solar_cell_0.5_μm_thick_by_direct_absorption_percent": 3.3}, "structure": {"cell": {"a": 7.82, "c": 6.978}, "sites": [["Eu", "2c", "1/3", "2/3", 0], ["Ge", "1a", 0, 0, 0], ["I", "6k", 0.314, 0, 0.2554]], "relaxed_in": "r²SCAN+rVV10", "starting_structure": "a guess, made by putting other elements into another crystal's structure, and relaxing or resizing it with learned potentials"}, "ground_state": {"method": "r²SCAN+rVV10", "program": "dft", "energy_above_hull_meV_per_atom": 18, "magnetic_order": "ferromagnetic", "kind_of_order_is_decided_in_this_method": false}, "notes_on_the_results": {"notes": ["Every transition is moved up by 1.96 eV, which makes the least direct gap 3.09 eV, as in HSE06. The band gap in HSE06 is 2.99 eV, and without phonons nothing is absorbed between the two.", "The transition across r²SCAN+rVV10's least direct gap, at L, is weak: its Kane energy 2|p|²/m is 0.06 eV, as a mean over polarisations (0.09 across c and 0.01 along c). That is summed over the 14 transitions within about 0.03 eV of the lowest. The first transition at that point whose mean Kane energy is 1 eV or more lies 2.43 eV higher.", "The polarisations' onsets lie close together: their spread, from where one reaches 1 per μm to where all do, is 0.06 eV.", "Up to 10 eV, the mean ε₂, smoothed by 0.1 eV, has peaks of 1.2 at 3.6 eV, 7.6 at 5.6 eV, 7.7 at 6.4 eV and 5.9 at 9.4 eV.", "Sunlight (AM1.5G) offers 1.9 mA/cm² above the band gap of 2.99 eV, of which a film 500 nm thick on a mirror, with no reflection at its front, absorbs 1.4 by direct transitions. With only the radiative loss of a perfect absorber with that gap, a film's efficiency would be 3.3%. That is as uncertain as the absorption near the edge.", "The shift exceeds the gap that it corrects, so the strength of the absorption near the edge is uncertain. Where that absorption is strong, the index is uncertain too, even at long wavelengths. In a magnet one shift for all transitions is crude, and those within an ion's own shell, which colour many such crystals, are missing. Local fields would lower the index and the absorption most for light polarised perpendicular to its layers. In our tests on four layered semiconductors, that index less the one within the layers was 0.2 to 0.6 too high, so a large birefringence may be half the real one, and a small one many times too small or of the wrong sign. If p, d or f levels of I form a band edge, spin–orbit coupling mixes them, which can brighten a weak or forbidden transition, though not one that parity forbids. r²SCAN+rVV10 misplaces the f levels of Eu, so the transitions from or to them are unreliable.", "The remaining notes are on the crystal's structure and ground state.", "The magnetic order is undecided, since the lowest states are too close to rank with confidence."]}, "run_times": {"this_property": ["HSE06 single point with band energies (9 atoms, 3×3×3 k-mesh, bands at 3 k-points, spin-polarised): 44 s on 16 vCPUs (Intel Xeon).", "r²SCAN+rVV10 single point with independent-particle optics (9 atoms, 150 k-points, 168 bands, k·p interpolation between the k-points, spin-polarised): 50 s on 16 vCPUs (AMD EPYC).", "r²SCAN+rVV10 single point with independent-particle optics (9 atoms, 150 k-points, 1 k-point for the optics, 41 empty bands, spin-polarised): 50 s on 16 vCPUs (Intel Xeon).", "Together these used 38 vCPU-minutes."]}}